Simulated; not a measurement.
{"formula": "IrPd3Ga4", "space_group": "R3", "property": "relaxed structure and formation energy", "method": {"name": "r²SCAN", "program": "dft", "known_error": "On alloys and other crystals with few anions or none in our tests, it missed measured formation enthalpies by 0.05 eV per atom and volumes by 1.5% on average. Its competing phases and elements may have used any of our builds. Put on one zero, their energies agreed within 0.13 meV per atom in nine of ten, but about one magnetic run in fifty ended in another state."}, "notes": ["A learned potential took the relaxation's first steps, and DFT finished it. No distortion of lower symmetry was looked for, except any that an order of spins or orbitals brings, so the crystal may be unstable against one.", "The values with spin–orbit coupling rest on a further run, with no atom moved. All the others leave it out.", "The hull is built from a list of measured and predicted phases of these elements, in the same method. Most of those were relaxed by a learned potential and then loosely by DFT, which in a few left the potential's cell as it was.", "In our tests the cohesive energies of 22 transition metals missed by 0.4 eV per atom on average, and a compound carries its elements' errors in proportion.", "The states at the Fermi level are averaged over about 0.1 eV.", "A label such as Ga1 counts that element's sites, in the structure's order.", "The formation energy is relative to fcc Ir, fcc Pd (ferromagnetic in r²SCAN, unlike the real metal; the moments lower that metal by about 10 meV per Pd atom) and α-Ga.", "Our list of phases has no other structure of this formula, so none was compared."], "structure": {"cell": {"a": 6.981, "c": 8.32}, "sites": [["Ir", "3a", 0, 0, 0], ["Pd", "9b", 0.0238, 0.7678, 0.4738], ["Ga", "3a", 0, 0, 0.7007], ["Ga", "9b", 0.1058, 0.3901, 0.8995]], "relaxed_in": "r²SCAN", "before_relaxation": {"source": "a guess, made by putting other elements into another crystal's structure, and relaxing or resizing it with learned potentials", "space_group": "R3", "cell": {"a": 6.943, "c": 8.386}, "sites": [["Ir", "3a", 0, 0, 0], ["Pd", "9b", 0.0269, 0.7702, 0.4722], ["Ga", "3a", 0, 0, 0.7003], ["Ga", "9b", 0.1069, 0.392, 0.8994]]}}, "values": {"formation_energy_eV_per_atom": -0.603, "energy_above_hull_meV_per_atom": 4, "cohesive_energy_eV_per_atom": 4.45, "band_gap_eV": 0.0, "states_at_fermi_level_per_eV_per_atom": 0.39, "unenhanced_sommerfeld_coefficient_mJ_per_K2_per_mol_of_atoms": 0.93, "density_g_per_cm3": 11.21, "volume_Å3_per_atom": 14.63, "magnetic_order": "none", "formation_energy_with_spin_orbit_eV_per_atom": -0.596, "band_gap_with_spin_orbit_eV": 0.0, "states_at_fermi_level_with_spin_orbit_per_eV_per_atom": 0.39, "dimensions_of_bonding": 3, "is_polar": true, "nearest_neighbours_Å": {"Ir–Ga": 2.49, "Pd–Ga": 2.55}, "neighbours": {"Ir": "7 Ga (1 at 2.49, 3 at 2.58 and 3 at 2.63 Å) and 6 Pd at 3.04 Å", "Pd": "7 Ga at 2.55 to 2.74 Å, 4 Pd (2 at 2.96 and 2 at 2.99 Å) and 2 Ir at 3.04 Å", "Ga1": "1 Ir at 2.49 Å, 6 Pd (3 at 2.55 and 3 at 2.73 Å) and 6 Ga (3 at 2.95 and 3 at 3.10 Å)", "Ga2": "5 Pd at 2.57 to 2.74 Å, 2 Ir at 2.58 and 2.63 Å and 6 Ga at 2.95 to 3.10 Å"}, "lowest_mixture_of_other_formulas": [{"formula": "PdGa", "space_group": "P2_13", "share_of_atoms": 0.417, "formation_energy_eV_per_atom": -0.656, "structure_is_from": "the Materials Project"}, {"formula": "Ir3Ga5", "space_group": "P-4n2", "share_of_atoms": 0.333, "formation_energy_eV_per_atom": -0.517, "structure_is_from": "the Materials Project"}, {"formula": "Pd2Ga", "space_group": "Pnma", "share_of_atoms": 0.25, "formation_energy_eV_per_atom": -0.645, "structure_is_from": "the Materials Project"}], "energy_above_that_mixture_meV_per_atom": 4}, "notes_on_the_results": {"notes": ["The relaxed crystal is itself among the listed phases, one built by analogy with a form of Pd₃PtGa₄.", "No lower state came from starting with parallel or opposed spins."]}, "run_times": {"relaxation_and_ground_state": ["The learned potential PET-MAD, first guess at the structure, which DFT may not use (8 atoms): 14 s on 4 vCPUs (Intel Xeon).", "r²SCAN single point, 8 runs (8 atoms): from 10 s (320 k-points, light settings) to 34 s (864 k-points) on 4 vCPUs (AMD EPYC), summing to 2.3 min.", "r²SCAN single point, 3 runs (16 atoms, spin-polarised, light settings): from 12 s (5×5×5 k-mesh) to 47 s (216 k-points) on 16 vCPUs (AMD EPYC), summing to 94 s.", "r²SCAN relaxation (8 atoms, 324 k-points, 5 steps): 15 s on 16 vCPUs (AMD EPYC).", "r²SCAN single point with band energies (8 atoms, 432 k-points, bands at 342 k-points): 18 s on 16 vCPUs (AMD EPYC).", "r²SCAN single point with density of states (8 atoms, 6×6×6 k-mesh, 12×12×12 k-mesh for the density of states): 11 s on 16 vCPUs (AMD EPYC).", "r²SCAN+SOC single point with density of states (8 atoms, 6×6×6 k-mesh, 12×12×12 k-mesh for the density of states): 38 s on 16 vCPUs (AMD EPYC).", "Together these used 57 vCPU-minutes."]}}